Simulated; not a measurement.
{"formula": "In2S3", "space_group": "C2/m", "property": "band gap under pressure", "method": {"name": "r²SCAN, from cells of slightly less and more volume with the shape and atoms relaxed, at 0 K", "program": "dft", "known_error": "In our tests of r²SCAN on nine mostly stiff crystals without moments, the gap's dE/d ln V was on average 1.0 eV from the measured one and its dE/dP 7 meV per GPa, though a soft crystal's error per GPa can be many times that."}, "notes": ["The remaining notes are on the crystal's structure and ground state.", "The gap in r²SCAN is typically 20 to 30% too narrow, by our tests."], "caution": "Some of these results are doubtful; see the notes after them.", "values": {"gap_slope_with_pressure_meV_per_GPa": -15.5, "gap_slope_with_log_volume_eV": 0.75, "least_direct_gap_slope_with_log_volume_eV": 0.7, "hydrostatic_bulk_modulus_GPa": 48.2}, "measured": ["Measured on In2S3 (I41/amd): bulk modulus 63 GPa (powder, high-pressure X-ray diffraction).", "Measured on In2S3 (I41/amd): bulk modulus 57 GPa (powder, 300 K, synchrotron X-ray diffraction in a diamond anvil cell).", "Measured on In2S3 (spinel, Fd-3m): pressure slope of the gap 76 meV/GPa (298 K, indirect gap, optical absorption)."], "structure": {"cell": {"a": 6.575, "b": 11.39, "c": 6.594, "beta": 109.81}, "sites": [["In", "2a", 0, 0, 0], ["In", "2d", 0, 0.5, 0.5], ["In", "4g", 0, 0.3419, 0], ["S", "4i", 0.2615, 0, 0.7434], ["S", "8j", 0.2478, 0.3397, 0.7711]], "relaxed_in": "r²SCAN", "starting_structure": "a calculated one from the Alexandria database"}, "ground_state": {"method": "r²SCAN", "program": "dft", "energy_above_hull_meV_per_atom": 32, "band_gap_eV": 1.33, "magnetic_order": "none"}, "notes_on_the_results": {"notes": ["With 2% less and more volume (steps of 0.02 in ln V), and the shape and atoms relaxed, the pressure changes by +1.01 and −0.92 GPa, which is a bulk modulus of 48.2 GPa. Each 1% of volume changes a by 0.33%, b by 0.31% and c by 0.35%, and the angles too.", "The r²SCAN gap changes by −14 meV when squeezed and by +16 meV when stretched, so dE/d ln V is 0.75 eV and dE/dP is −15.5 meV per GPa.", "The least direct gap changes by −13 meV when squeezed and by +15 meV when stretched, so its dE/d ln V is 0.70 eV and its dE/dP is −14.4 meV per GPa.", "A slope of under 1 eV in the volume is within the method's error, so even its sign is unsure.", "The remaining notes are on the crystal's structure and ground state.", "The crystal lies 32 meV per atom above another structure of this formula, a measured one (COD 4000813) in space group I4_1/amd."]}, "run_times": {"this_property": ["r²SCAN relaxation in a fixed cell, 7 runs (10 atoms, 192 k-points): from 7 s (1 step) to 24 s (4 steps) on 16 vCPUs, summing to 96 s.", "r²SCAN single point with band energies, 3 runs (10 atoms, 36 k-points): from 15 s to 20 s (both of those: bands at 63 k-points) on 4 vCPUs (Intel Xeon), summing to 50 s.", "Together these used 29 vCPU-minutes."]}}